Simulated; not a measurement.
{"formula": "Y4Ta2Al3C3", "space_group": "C2/c", "property": "plasma frequency and Fermi velocity", "method": {"name": "r²SCAN", "program": "The DFT code and BoltzTraP2 26.3.1", "known_error": "In our tests on 28 metals, its plasma frequencies missed the measured ones by 13% in the median and were mostly too high, most of all in the magnets Fe and FeSn, at 1.7 and 2.6 times the measured."}, "notes": ["BoltzTraP2 interpolated the bands from 985 irreducible k-points. The sums over the Fermi surface are at 300 K, without spin–orbit coupling. The plasma frequency is Drude's, unscreened. All electrons are taken to have one mean free path λ, which isn't calculated. Correlations that make electrons heavier are left out."], "structure": {"cell": {"a": 10.349, "b": 6.007, "c": 14.76, "beta": 104.24}, "sites": [["Y", "8f", 0.1181, 0.0734, 0.1009], ["Y", "8f", 0.2096, 0.0901, 0.3992], ["Ta", "8f", 0.064, 0.4108, 0.9269], ["Al", "4e", 0, 0.8346, 0.25], ["Al", "8f", 0.1254, 0.4589, 0.2478], ["C", "4c", 0.25, 0.25, 0], ["C", "8f", 0.0731, 0.2805, 0.4999]], "relaxed_in": "r²SCAN", "starting_structure": "a calculated one from the Open Quantum Materials Database"}, "values": {"plasma_frequency_eV": 2.43, "rms_fermi_velocity_1e5_m_per_s": 3.56, "resistivity_times_mean_free_path_1e-16_ohm_m2": 31.1, "lowest_plasma_frequency_eV": 1.37, "highest_plasma_frequency_eV": 2.89, "resistivity_times_mean_free_path_along_best_axis_1e-16_ohm_m2": 22.6, "resistivity_times_mean_free_path_along_worst_axis_1e-16_ohm_m2": 85.5}, "ground_state": {"method": "r²SCAN", "program": "dft", "energy_above_hull_meV_per_atom": 70, "magnetic_order": "none"}, "notes_on_the_results": {"notes": ["The plasma frequency is 2.89 eV at 3° from a, 2.74 along b and 1.37 at 3° from the normal to the ab plane, with a root mean square of 2.43. On their own k-mesh, these sums have 0.33 states per eV and atom at the Fermi level.", "The resistivity times λ is 22.6 × 10⁻¹⁶ Ω m² at 4° from a, 24.6 along b and 85.5 at 4° from the normal to the ab plane, with a harmonic mean of 31.1."]}, "run_times": {"this_property": ["r²SCAN single point with band energies, 7 runs (24 atoms, 120 k-points): from 11 s (bands at 57 k-points) to 61 s (bands at 985 k-points) on 16 vCPUs (AMD EPYC), summing to 4.0 min.", "BoltzTraP2, band interpolation and Boltzmann transport, 4 runs (24 atoms, 8 bands): from 2 s (57 irreducible k-points) to 5 s (985 irreducible k-points) on 4 vCPUs (Intel Xeon), summing to 12 s.", "Together these used 65 vCPU-minutes."]}}